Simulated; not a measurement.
{"material": "amorphous SiO₂/largely crystalline HfO₂ with an oxide layer of 50% Ge and 50% Mo", "family": "dipole layers between amorphous silica and largely crystalline hafnia", "design": {"dopant": "Mo", "codopant": "Ge", "share": 50}, "added_cations_1e14_per_cm2": {"Ge": 3.63, "Mo": 3.63}, "method": "Learned potentials made this structure. NEP89 quenched the two films, and PET-MAD relaxed them, and then, with every mass set to 25 u, melted the middle of the stack at 5000 K, held it at 3200 K for 4.5 ps, cooled it to 1400 K in 9 ps and then to 100 K, and relaxed it. r²SCAN at 500 eV (PAW, Γ point, dipole correction) then relaxed it for up to 12 steps, towards 0.12 eV/Å. Atoms tagged 0 stayed where the potentials put them, and those tagged 2 moved as one body. The undoped stacks' and crystalline oxides' values were calculated beforehand in the DFT code, with the same PAW files. A threshold shift is the vacuum step of a blank, which is the same stack with a layer of HfO₂, less this stack's.", "check_against_measurements": "This method missed its check: for six elements, differences between mean shifts were 0.32 V off, where 0.25 was allowed and predicting no change gives 0.44. That supports a large change's direction, and not its size. The other quantities are unchecked. No measured shift was compared for Ge. No measured shift was compared for Mo.", "limits": "There is no silicon channel, gate metal or fixed charge, and the layer was put at the interface by hand. The potentials have no explicit long-range electrostatics. PET-MAD's energies favour large dipoles more than r²SCAN's do, so it probably exaggerates differences between layers. The slab's free faces can set its gap. The melt's height is fixed by an assumed volume for each oxide, which the added thickness mostly repeats.", "note": "This is one small glass. Its step scatters from glass to glass by 0.6 to 1.2 V, depending on the layer, so only the mean of many is a prediction. A state's shares are as the DFT code divides it among the atoms, and another division would give other shares.", "zero_of_the_shifts": "The blank only adds HfO₂ to HfO₂, which should shift nothing, yet its vacuum step lies 0.26 ± 0.05 V from that of the stack with no layer, for an unknown cause. So the zero of these shifts is unsure by about that much, and those from the blank were mostly more negative than the measured ones.", "threshold_shift_of_all_cells_V": {"mean": -0.362, "standard_error": 0.067, "cells": 127, "mean_from_the_stack_with_no_layer": -0.097}, "r2SCAN": {"vacuum_step_hafnia_less_silica_eV": -0.948, "slab_gap_eV": 2.539, "highest_filled_state_shares": {"Si": 0.0, "O": 0.94, "Hf": 0.06, "Ge": 0.0, "Mo": 0.0}, "lowest_empty_state_shares": {"Si": 0.0, "O": 0.41, "Hf": 0.03, "Ge": 0.01, "Mo": 0.56}, "threshold_shift_V": -0.678, "largest_force_left_eV_per_angstrom": 0.086, "dopants": {"Ge": {"effective_coordination_number": 3.96, "oxygen_bond_angstrom": 1.751, "share_of_its_oxygens_on_Si": 0.47, "share_of_its_oxygens_on_Hf": 0.33}, "Mo": {"effective_coordination_number": 3.98, "oxygen_bond_angstrom": 1.789, "share_of_its_oxygens_on_Si": 0.06, "share_of_its_oxygens_on_Hf": 0.56}}, "Si_O_Si_bridges": 43, "oxygens_on_one_Si": 10, "O_O_bonds": 0}, "structure_from_the_learned_potentials": {"cell_angstrom": [10.5, 10.5, 30.0], "elements": "Si Si O O Si O O Si O Si Si Si O O O O Si Si O O O O Si O O O O O Si O Si O O O O O Si O Si O Si O O O O O O O O O Si O Si Si Si Si O Si O O O O O Si Si O O O O O O Si O O O O O O Hf O O O O O Hf O O Hf O Hf O O Hf O O O Hf Hf O Hf Hf O O Hf O O O O Hf Hf O Hf Hf Hf O O O O Hf O O O O O O O Hf O Hf Hf O O Hf O O O O Hf Hf Hf O Hf O O O Ge Mo O O O O O O O O O O O Ge Ge Mo O O O O Ge O O O Mo Mo O", "tags": "1001111011100101110100101010010110101001110001111110100011100001001110101122122121122222211111211212222112122221212111122211111121222121212111221111111111111111111111111111", "positions_angstrom": [[6.193, 6.435, 12.688], [10.06, 7.42, 6.338], [2.42, 7.739, 7.477], [3.286, 7.97, 9.813], [10.226, 0.023, 16.442], [0.83, 3.428, 9.594], [5.319, 5.103, 12.326], [6.4, 3.985, 6.885], [6.274, 7.751, 11.667], [2.659, 1.826, 11.897], [7.722, 2.507, 11.565], [7.18, 6.887, 6.032], [9.618, 8.591, 7.39], [0.931, 6.714, 18.357], [2.889, 2.609, 8.401], [0.525, 9.593, 9.832], [0.347, 4.777, 10.338], [7.859, 4.837, 9.53], [6.654, 5.325, 5.942], [9.435, 5.026, 9.653], [2.307, 5.9, 5.681], [6.117, 7.909, 5.301], [3.98, 4.722, 11.487], [0.992, 3.598, 6.875], [4.348, 4.423, 9.935], [8.722, 7.001, 5.472], [9.166, 7.991, 11.007], [6.251, 1.048, 8.448], [8.091, 9.01, 7.755], [5.067, 4.552, 17.973], [3.432, 8.661, 8.327], [2.27, 1.023, 10.535], [3.127, 3.394, 11.897], [0.709, 1.144, 8.322], [7.418, 3.831, 10.713], [4.889, 4.062, 7.454], [7.765, 7.194, 11.136], [2.571, 5.163, 8.155], [4.986, 8.916, 5.926], [1.334, 8.049, 11.667], [1.593, 0.191, 9.304], [10.144, 10.032, 12.294], [0.806, 8.001, 5.434], [0.138, 6.085, 7.099], [6.625, 2.439, 6.304], [3.931, 1.038, 12.522], [8.018, 1.326, 10.477], [10.321, 7.592, 14.039], [8.958, 2.592, 12.623], [7.328, 6.334, 9.826], [2.262, 7.087, 10.75], [2.778, 10.134, 8.32], [0.016, 8.889, 11.216], [1.266, 2.675, 8.21], [3.678, 4.028, 8.521], [6.469, 0.862, 6.824], [1.182, 6.12, 10.019], [5.511, 0.757, 12.386], [9.227, 4.959, 14.205], [7.447, 4.266, 8.084], [7.717, 10.283, 6.768], [4.834, 8.659, 7.533], [3.55, 8.438, 5.24], [6.925, 0.351, 9.772], [1.484, 5.181, 6.929], [7.299, 7.582, 7.518], [0.35, 4.55, 11.956], [5.826, 0.039, 10.941], [6.366, 2.141, 12.38], [5.354, 0.035, 5.899], [5.985, 10.413, 13.699], [2.321, 7.546, 5.862], [2.284, 4.507, 21.054], [7.475, 7.878, 21.168], [3.693, 4.335, 24.709], [6.138, 7.829, 24.757], [1.22, 9.758, 19.729], [6.458, 6.077, 22.945], [7.575, 0.829, 23.225], [10.067, 4.675, 20.266], [3.737, 6.074, 22.749], [9.021, 6.812, 16.418], [2.334, 7.786, 21.131], [8.992, 9.577, 22.748], [7.576, 4.328, 23.231], [8.946, 7.829, 24.706], [3.692, 0.83, 24.7], [2.327, 7.826, 23.226], [6.134, 0.825, 24.75], [9.692, 7.771, 18.284], [1.968, 10.007, 14.101], [10.495, 1.419, 20.186], [1.689, 1.137, 18.941], [7.889, 2.53, 18.845], [8.94, 0.831, 24.701], [2.467, 4.574, 17.612], [9.981, 9.961, 20.776], [10.24, 6.077, 24.334], [2.579, 0.87, 21.142], [2.327, 4.328, 23.231], [4.992, 9.575, 24.328], [6.457, 2.579, 22.942], [1.212, 9.578, 22.947], [2.637, 6.624, 17.14], [1.258, 0.419, 17.01], [6.137, 4.324, 24.76], [0.695, 2.72, 17.676], [8.986, 2.582, 22.748], [4.989, 6.076, 24.336], [2.324, 0.829, 23.229], [3.736, 2.585, 22.75], [6.816, 9.683, 20.43], [7.578, 7.827, 23.23], [1.343, 6.116, 20.369], [1.208, 6.076, 22.94], [10.156, 7.453, 20.491], [3.594, 0.207, 18.9], [6.475, 0.058, 18.57], [9.004, 2.889, 20.469], [8.944, 4.335, 24.706], [3.74, 9.575, 22.744], [1.207, 2.578, 22.939], [6.733, 4.931, 15.916], [2.974, 8.566, 17.801], [5.084, 8.661, 19.796], [7.676, 4.299, 21.134], [4.262, 2.031, 20.846], [0.484, 3.229, 14.76], [10.239, 9.576, 24.336], [4.956, 9.162, 17.81], [0.888, 7.825, 24.756], [0.883, 0.829, 24.758], [4.989, 2.578, 24.335], [8.805, 9.376, 19.349], [0.887, 4.325, 24.757], [8.207, 6.609, 18.776], [3.696, 7.828, 24.699], [3.297, 9.451, 20.517], [10.238, 2.578, 24.333], [2.44, 9.502, 15.933], [3.134, 2.668, 19.206], [8.512, 6.114, 20.618], [6.463, 9.576, 22.937], [8.986, 6.079, 22.748], [7.796, 6.136, 12.422], [0.586, 0.317, 13.516], [1.528, 3.516, 16.338], [5.37, 0.485, 21.061], [4.272, 10.314, 16.08], [6.662, 1.462, 16.171], [2.53, 7.641, 15.468], [3.943, 5.189, 15.512], [4.969, 3.908, 20.522], [7.701, 9.51, 9.256], [10.403, 8.937, 16.667], [4.922, 7.116, 17.158], [6.485, 9.125, 16.35], [10.032, 0.531, 14.905], [5.966, 10.495, 15.434], [7.496, 1.254, 17.729], [5.446, 6.002, 15.766], [1.054, 5.535, 15.838], [2.812, 2.526, 15.902], [3.3, 6.185, 19.282], [9.091, 0.684, 17.327], [10.119, 3.698, 13.289], [3.129, 6.086, 11.671], [1.275, 1.793, 12.787], [5.787, 6.926, 14.178], [10.039, 6.313, 15.098], [3.881, 4.459, 19.18], [8.101, 0.708, 21.106]]}, "structure_after_r2SCAN": {"cell_angstrom": [10.5, 10.5, 30.0], "elements": "Si Si O O Si O O Si O Si Si Si O O O O Si Si O O O O Si O O O O O Si O Si O O O O O Si O Si O Si O O O O O O O O O Si O Si Si Si Si O Si O O O O O Si Si O O O O O O Si O O O O O O Hf O O O O O Hf O O Hf O Hf O O Hf O O O Hf Hf O Hf Hf O O Hf O O O O Hf Hf O Hf Hf Hf O O O O Hf O O O O O O O Hf O Hf Hf O O Hf O O O O Hf Hf Hf O Hf O O O Ge Mo O O O O O O O O O O O Ge Ge Mo O O O O Ge O O O Mo Mo O", "tags": "1001111011100101110100101010010110101001110001111110100011100001001110101122122121122222211111211212222112122221212111122211111121222121212111221111111111111111111111111111", "positions_angstrom": [[6.292, 6.272, 12.785], [10.06, 7.42, 6.338], [2.42, 7.739, 7.477], [3.288, 7.938, 9.799], [10.229, -0.098, 16.343], [0.806, 3.422, 9.58], [5.317, 5.032, 12.356], [6.4, 3.985, 6.885], [6.346, 7.652, 11.843], [2.644, 1.79, 11.883], [7.67, 2.458, 11.542], [7.18, 6.887, 6.032], [9.618, 8.591, 7.39], [0.97, 6.598, 18.188], [2.889, 2.609, 8.401], [0.517, 9.542, 9.788], [0.329, 4.748, 10.364], [7.817, 4.811, 9.552], [6.654, 5.325, 5.942], [9.388, 5.004, 9.745], [2.307, 5.9, 5.681], [6.117, 7.909, 5.301], [3.984, 4.685, 11.498], [0.992, 3.598, 6.875], [4.343, 4.404, 9.939], [8.722, 7.001, 5.472], [9.152, 7.921, 10.982], [6.251, 1.048, 8.448], [8.091, 9.01, 7.755], [5.064, 4.496, 17.844], [3.432, 8.661, 8.327], [2.246, 0.993, 10.521], [3.124, 3.351, 11.888], [0.709, 1.144, 8.322], [7.329, 3.759, 10.671], [4.889, 4.062, 7.454], [7.77, 7.1, 11.166], [2.571, 5.163, 8.155], [4.986, 8.916, 5.926], [1.335, 8.028, 11.64], [1.572, 0.167, 9.292], [10.117, 9.988, 12.223], [0.806, 8.001, 5.434], [0.138, 6.085, 7.099], [6.625, 2.439, 6.304], [3.899, 0.977, 12.504], [7.995, 1.27, 10.476], [10.317, 7.474, 13.912], [8.92, 2.539, 12.574], [7.268, 6.308, 9.831], [2.271, 7.052, 10.745], [2.778, 10.134, 8.32], [0.002, 8.83, 11.17], [1.266, 2.675, 8.21], [3.678, 4.028, 8.521], [6.469, 0.862, 6.824], [1.174, 6.081, 10.036], [5.474, 0.688, 12.34], [9.228, 4.847, 14.156], [7.447, 4.266, 8.084], [7.717, 10.283, 6.768], [4.834, 8.659, 7.533], [3.55, 8.438, 5.24], [6.902, 0.315, 9.76], [1.484, 5.181, 6.929], [7.299, 7.582, 7.518], [0.389, 4.474, 11.972], [5.773, -0.014, 10.886], [6.321, 2.075, 12.352], [5.354, 0.035, 5.899], [5.985, 10.297, 13.596], [2.321, 7.546, 5.862], [2.335, 4.372, 20.847], [7.498, 7.722, 21.018], [3.719, 4.184, 24.551], [6.164, 7.678, 24.599], [1.225, 9.615, 19.569], [6.484, 5.926, 22.787], [7.601, 0.678, 23.067], [10.086, 4.53, 20.116], [3.763, 5.923, 22.591], [9.058, 6.689, 16.303], [2.34, 7.638, 20.975], [9.018, 9.426, 22.59], [7.601, 4.177, 23.073], [8.972, 7.678, 24.548], [3.718, 0.679, 24.542], [2.352, 7.675, 23.068], [6.159, 0.673, 24.592], [9.718, 7.641, 18.162], [1.952, 9.949, 14.036], [10.526, 1.286, 20.075], [1.705, 1.014, 18.827], [7.885, 2.41, 18.718], [8.965, 0.68, 24.543], [2.465, 4.453, 17.512], [10.007, 9.834, 20.645], [10.266, 5.926, 24.176], [2.604, 0.719, 20.984], [2.352, 4.177, 23.073], [5.017, 9.424, 24.17], [6.483, 2.428, 22.784], [1.238, 9.426, 22.789], [2.704, 6.487, 16.968], [1.266, 0.292, 16.889], [6.163, 4.173, 24.602], [0.694, 2.59, 17.619], [9.011, 2.431, 22.59], [5.014, 5.924, 24.178], [2.349, 0.678, 23.071], [3.762, 2.434, 22.592], [6.844, 9.537, 20.296], [7.604, 7.676, 23.072], [1.354, 5.984, 20.188], [1.233, 5.925, 22.782], [10.169, 7.288, 20.325], [3.614, 0.087, 18.765], [6.509, -0.086, 18.44], [9.027, 2.744, 20.328], [8.97, 4.184, 24.548], [3.765, 9.424, 22.586], [1.232, 2.426, 22.781], [6.782, 4.433, 15.917], [3.035, 8.427, 17.672], [5.118, 8.536, 19.664], [7.694, 4.145, 20.98], [4.292, 1.875, 20.683], [0.418, 3.058, 14.738], [10.264, 9.425, 24.178], [5.03, 8.981, 17.663], [0.914, 7.674, 24.598], [0.908, 0.678, 24.6], [5.014, 2.426, 24.177], [8.83, 9.236, 19.23], [0.912, 4.174, 24.599], [8.22, 6.474, 18.625], [3.721, 7.677, 24.541], [3.306, 9.293, 20.338], [10.263, 2.427, 24.175], [2.476, 9.4, 15.844], [3.159, 2.542, 19.059], [8.521, 5.957, 20.463], [6.488, 9.425, 22.779], [9.011, 5.928, 22.59], [7.858, 5.943, 12.357], [0.567, 0.246, 13.453], [1.507, 3.383, 16.267], [5.424, 0.368, 20.934], [4.324, 10.172, 15.964], [6.695, 1.336, 16.052], [2.49, 7.542, 15.34], [3.987, 5.029, 15.458], [4.99, 3.758, 20.378], [7.691, 9.485, 9.251], [10.402, 8.818, 16.554], [5.009, 6.959, 17.072], [6.56, 8.997, 16.216], [9.988, 0.416, 14.818], [6.012, 10.367, 15.326], [7.519, 1.129, 17.609], [5.569, 5.605, 15.887], [1.112, 5.382, 15.685], [2.793, 2.396, 15.825], [3.316, 6.068, 19.148], [9.13, 0.575, 17.259], [10.118, 3.581, 13.258], [3.14, 6.056, 11.668], [1.242, 1.746, 12.745], [6.039, 6.582, 14.346], [10.084, 6.2, 14.994], [3.871, 4.338, 19.084], [8.137, 0.568, 20.958]]}, "run_times": ["melt and quench of 2 cells with the learned potential PET-MAD, 64 runs (172 atoms): 2,213 to 8,244 s each on 4 vCPUs (AMD EPYC, Intel Xeon).", "r²SCAN relaxation, 128 runs (172 atoms): 115 to 1,035 s each on 16 vCPUs (AMD EPYC, Intel Xeon).", "HSE06 single point, 4 runs (172 atoms): 483 to 725 s each on 16 vCPUs (AMD EPYC, Intel Xeon)."]}